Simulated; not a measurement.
{"formula": "BaCo2Ga3Al6", "space_group": "P6/mmm", "property": "optical response and colour of a metal", "method": {"name": "r²SCAN", "program": "dft", "known_error": "In our tests on 21 metals, its reflectance near 633 nm missed the measured one by 4 percentage points in the median, but by 19 to 28 in copper, TiN and AuAl₂, and in an earlier test by 38 in VN."}, "notes": ["The spectrum is that of independent particles, without local fields or spin–orbit coupling. The free electrons' damping isn't calculated, but taken as 0.1 eV. The transitions between bands are smeared by 0.1 eV, and their lifetimes, which would smooth peaks and dips, are left out.", "A reflectance is a flat surface's at normal incidence, and the colour is that of its mirror reflection in daylight. They and ε are means over polarisations. The film is free-standing and has that mean ε, and the sunlight is AM1.5G. The sphere is far smaller than the wavelength, and a value for a range is a mean over photon energy. The dip is the lowest clear local minimum from 390 to 750 nm, and its place is only rough.", "The lowest plasmon is taken as the first energy at which ε₁ rises through zero with an ε₂ under 2, or under 5 if that zero is sharp. The strongest peak of energy loss can lie far higher. Over 8 eV ε₁ often grazes zero, so the plasmon can be many eV wide, and another zero could have counted. Its energy hasn't been tested against measurement.", "The remaining notes are on the crystal's structure and ground state.", "r²SCAN puts the magnetic metals Cr, Fe and Co too low in energy beside many of their compounds, so one that has been made can seem unstable, most of all where that element is among its competing phases."], "values": {"unscreened_plasma_energy_of_free_electrons_eV": 3.34, "least_unscreened_plasma_energy_over_polarisations_eV": 2.81, "polarisation_of_plasmon_and_onset": "along c", "lowest_plasmon_eV": 13.43, "interband_onset_eV": null, "reflectance_percent": {"450 nm": 53, "550 nm": 54, "633 nm": 60, "650 nm": 61}, "permittivity_at_633_nm": {"ε1": -0.46, "ε2": 29}, "dip_in_reflectance": {"wavelength_nm": 440, "reflectance_percent": 52}, "interband_ε2": {"0.5 eV": 7.6, "0.75 eV": 9.6, "1 eV": 16, "1.25 eV": 27, "1.5 eV": 35, "2 eV": 27, "3 eV": 22, "5 eV": 7.6}, "plasmonic_quality_−ε1/ε2_at_633_nm": 0.02, "colour_CIELAB": {"L*": 79, "a*": 3, "b*": 1, "C*": 3}, "sunlight_absorbed_by_an_opaque_piece_percent": 44, "daylight_through_a_10_nm_film_percent": 19, "width_of_hyperbolic_range_eV": 0.1, "absorption_of_a_small_sphere_in_water_um2_per_um3": {"400 to 700 nm": 10, "700 to 1350 nm": 2.7}, "mean_interband_ε2_from_800_to_2500_nm": 19}, "structure": {"cell": {"a": 7.89, "c": 3.933}, "sites": [["Ba", "1a", 0, 0, 0], ["Co", "2c", "1/3", "2/3", 0], ["Ga", "3f", 0.5, 0, 0], ["Al", "6m", 0.216, 0.432, 0.5]], "relaxed_in": "r²SCAN", "starting_structure": "a calculated one from the Open Quantum Materials Database"}, "ground_state": {"method": "r²SCAN", "program": "dft", "energy_above_hull_meV_per_atom": 65, "magnetic_order": "none"}, "notes_on_the_results": {"notes": ["The free electrons' plasma energy is 3.34 eV (2.8 across c and 4.2 along c). The plasmon is given for light polarised along c, where the crystal conducts best. That polarisation's ε₁ first rises through zero at 0.79 eV, but with an ε₂ of 8.6 that is too damped to count as a plasmon. The lowest zero that is sharp, or has little loss, is the plasmon at 13.43 eV.", "Up to 8 eV, the mean ε₂ of the transitions between bands has a local peak of 42 at 1.7 eV. For light polarised along c, the ε₂ of the transitions between bands is already over 1 at 0.3 eV, the lowest energy that is looked at, so no onset is given. A clear window, in which it stays under 1 just above the plasmon, is looked for only where the plasmon lies under 5 eV.", "At 633 nm, by axis, ε is −5.1 + 32i across c and 8.8 + 23i along c. Depending on the polarisation, it reflects 64% across c and 52% along c, a contrast of 12 points.", "The absorption of a small sphere of it in water has no strong, clear peak between 0.5 and 5 eV, but rises to 67 μm² per μm³ by 5 eV. The sphere's plasmon needs ε₁ near −3.5 and a small ε₂.", "From 0.58 eV to 0.68 eV the crystal is hyperbolic: ε₁ is negative for one polarisation and positive for another, and in both larger in size than ε₂. The loss matters least at 0.63 eV, where ε is 18 + 12i across c and −18 + 12i along c. Its lower end is set by the positive ε₁, and just beyond it ε is 13 + 13i across c. Its upper end is set by the negative ε₁, and just beyond it ε is −10 + 10i along c."]}, "run_times": {"this_property": ["r²SCAN single point with independent-particle optics (12 atoms, 396 k-points, 129 bands, k·p interpolation between the k-points): 1.7 min on 4 vCPUs (AMD EPYC)."]}}